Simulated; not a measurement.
{"formula": "Hf2N2Se", "space_group": "P6_3/mmc", "property": "point defect", "of": {"defect": "Se vacancy"}, "method": {"name": "HSE06 supercell at one k-point, with the atoms held where r²SCAN left them after a search in PBEsol, and corrected for its size", "program": "VASP 6.6.1, with our DFT code for the band gap and the permittivities, and pydefect 0.10.1 for the correction", "known_error": "Seven anion vacancies' levels were 0.5 eV from measured ones on average."}, "notes": ["Charges from +2 to 0 were calculated, in a supercell of 70 atoms whose images lie 9.6 Å apart. There, at one mean-value k-point, away from Γ, VASP relaxed five defect structures with PBEsol, and then, with r²SCAN, the best at each charge that the defect held. A relaxation stops, often at its first step in the second functional, once it is predicted to gain under 4 meV more in the first or 8 meV in the second, and that gain is counted. One that runs out of steps may have up to 50 meV left. The size correction (after Kumagai and Oba) uses a static permittivity of 18 to 28 by axis."], "caution": "Some of these results are doubtful; see the notes after them.", "structure": {"cell": {"a": 3.616, "c": 13.185}, "sites": [["Hf", "4f", "1/3", "2/3", 0.0981], ["N", "4f", "1/3", "2/3", 0.5659], ["Se", "2b", 0, 0, 0.25]], "relaxed_in": "r²SCAN", "starting_structure": "a calculated one from the Open Quantum Materials Database"}, "values": {"host_band_gap_eV": 1.47, "stable_charges": [2, 1, 0], "further_charges_may_be_stable": true, "transition_levels": [{"charges": "+2/+1", "above_valence_band_eV": 1.14, "below_conduction_band_eV": 0.33}, {"charges": "+1/0", "above_valence_band_eV": null, "below_conduction_band_eV": null}]}, "ground_state": {"method": "r²SCAN", "program": "our DFT code", "energy_above_hull_meV_per_atom": 0, "magnetic_order": "none"}, "notes_on_the_results": {"notes": ["VASP then ran HSE06 on three of the defect's structures and on the perfect cell, with the atoms held. Those are the states that were stable in r²SCAN or might become so, and the hybrid hasn't tested any other charge. The valence-band top is the perfect cell's highest level, moved by r²SCAN's step from its k-point to the true top, and the gap of 1.5 eV is HSE06's by our DFT code. These values leave out spin–orbit coupling, which narrows the ground state's gap by 0.04 eV.", "As the Fermi level rises through the gap, the defect's charge goes from +2 to +1, then 0. (+2/+1) lies 1.14 eV above the valence-band top and 0.33 eV below the conduction-band bottom. (+1/0) isn't settled: at a charge of 0, a further electron may well be held like the one before it, but this method can't show by how much. It isn't known whether the defect can turn negative.", "Counting from the valence-band top, the study from r²SCAN's energies, in the same gap, has (+2/+1) at 1.08 eV; (+1/0) at 1.44 eV.", "At a charge of +2, its 6 nearest Hf (at first 2.89 Å away) move about 0.1 Å outwards, and its 6 nearest N (at first 3.20 Å away) move about 0.1 Å inwards. At a charge of +1, with one unpaired electron and 67% of the atoms' spin on six Hf, its 6 nearest Hf (at first 2.89 Å away) move about 0.05 Å outwards, and its 6 nearest N (at first 3.20 Å away) move about 0.05 Å inwards.", "These further numbers aren't settled. By HSE06's own states, at +2, +1 and 0, (+1/0) lies 0.04 eV inside the conduction band.", "The remaining notes are on the crystal's structure and ground state.", "An estimate puts this formula's other structure higher. It rests on a stored DFT result in VASP's r²SCAN+rVV10, shifted by a fit to the scale of our DFT code's r²SCAN. Only the shift depends on a structure that a learned potential relaxed.", "At its size, the gap in r²SCAN is typically 20 to 40% too narrow, by our tests, and can be under half the real one."]}, "run_times": {"this_property": ["Our DFT code, r²SCAN single point (10 atoms, 98 k-points): 5 s on 4 vCPUs (AMD EPYC).", "Our DFT code, HSE06 single point with band energies (10 atoms, 128 k-points, bands at 1 k-point): 47 s on 16 vCPUs (AMD EPYC).", "Our DFT code, r²SCAN single point with band energies (10 atoms, 192 k-points, bands at 4 k-points): 5 s on 4 vCPUs (AMD EPYC).", "Our DFT code, r²SCAN DFPT Γ-point phonons, permittivity and Born charges with their ground state (10 atoms, 128 k-points, further k-points of its own for the field's response): 25 s on 16 vCPUs (AMD EPYC).", "pydefect, finite-size charge corrections, 7 runs: 2 to 3 s each on 4 vCPUs, summing to 17 s.", "Its runs, timed or not, include those on the perfect crystal, and the semilocal search for the defect's structures."]}}